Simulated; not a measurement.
{"formula": "CdGa4As4Se", "space_group": "R3m", "property": "point defect", "of": {"defect": "As vacancy", "site": ["As", "3a", 0, 0, 0.0513]}, "method": {"name": "HSE06 supercell at one k-point, with the atoms held where r²SCAN left them after a search in PBEsol, and corrected for its size", "program": "VASP 6.6.1, with our DFT code for the band gap and the permittivities, and pydefect 0.10.1 for the correction", "known_error": "Seven anion vacancies' levels were 0.5 eV from measured ones on average."}, "caution": "Some of these results are doubtful; see the notes after them.", "structure": {"cell": {"a": 4.042, "c": 50.452}, "sites": [["Cd", "3a", 0, 0, 0], ["Ga", "3a", 0, 0, 0.1964], ["Ga", "3a", 0, 0, 0.4004], ["Ga", "3a", 0, 0, 0.5941], ["Ga", "3a", 0, 0, 0.7984], ["As", "3a", 0, 0, 0.0513], ["As", "3a", 0, 0, 0.2453], ["As", "3a", 0, 0, 0.4493], ["As", "3a", 0, 0, 0.8473], ["Se", "3a", 0, 0, 0.6422]], "relaxed_in": "r²SCAN", "starting_structure": "a calculated one from the Materials Project"}, "values": {"host_band_gap_eV": 1.11, "further_charges_may_be_stable": true}, "ground_state": {"method": "r²SCAN", "program": "our DFT code", "energy_above_hull_meV_per_atom": 24, "magnetic_order": "none"}, "notes_on_the_results": {"notes": ["Charges from +3 to −3 were calculated, in a supercell of 70 atoms whose images lie 10.7 Å apart. There, at one mean-value k-point, away from Γ, VASP relaxed 25 defect structures with PBEsol, and then, with r²SCAN, the best at each charge that the defect held. A relaxation stops, often at its first step in the second functional, once it is predicted to gain under 4 meV more in the first or 8 meV in the second, and that gain is counted. One that runs out of steps may have up to 50 meV left. The size correction (after Kumagai and Oba) uses a static permittivity of 13.3 to 13.4 by axis. Of three sites it is on the one that is lowest at a charge of +3, by 0.36 and 0.79 eV in PBEsol. Its other charges were started only there, and on another site its levels may differ. Of the four sites that As has, only three were calculated.", "VASP then ran HSE06 on seven of the defect's structures and on the perfect cell, with the atoms held. Those are the states that were stable in r²SCAN or might become so, and the hybrid hasn't tested any other charge. The valence-band top is the perfect cell's highest level, moved by r²SCAN's step from its k-point to the true top, and the gap of 1.1 eV is HSE06's by our DFT code.", "As the Fermi level rises through the gap, the defect's charge goes from +3 to +1, then 0, then −1. (+3/+1) lies 0.24 eV above the valence-band top and 0.87 eV below the conduction-band bottom. It takes more than one electron at once (negative U), and there the charge +2 lies 0.32 eV higher. (+1/0) lies 0.82 eV above the valence-band top and 0.29 eV below the conduction-band bottom. (0/−1) lies 0.89 eV above the valence-band top and 0.22 eV below the conduction-band bottom.", "Counting from the valence-band top, the study from r²SCAN's energies, in the same gap, has (+3/+1) at 0.07 eV; (+1/0) at 0.59 eV; (0/−1) at 0.75 eV.", "At a charge of +3, its 3 nearest Ga (at first 2.47 Å away) move about 0.55 Å outwards, and its nearest Cd (at first 2.59 Å away) moves about 0.9 Å outwards. At a charge of +1, one Cd atom nearby moves 1.2 Å towards the site, and then has 1 Ga at 2.92 Å and 3 Se at 3.01 to 3.22 Å. At a charge of 0, with one unpaired electron and 55% of the atoms' spin on two Ga and one Cd, one Cd atom nearby moves 2.5 Å, into the empty site, and then has 3 Ga at 2.67 to 2.82 Å. At a charge of −1, one Cd atom nearby moves 2.5 Å, into the empty site, and then has 3 Ga at 2.52 to 2.74 Å.", "That near the valence-band top, and at so high a charge, (+3/+1) may not lie in the gap at all, given the error of the correction for the cell's size.", "At a charge of 0 and −1 it has in effect become Cd on As's site beside a vacancy of Cd. No barrier to that change was calculated, so a plain vacancy may persist, with other levels. Only the nearest neighbours are listed, so longer bonds may be left out.", "The study in r²SCAN has these doubts, which the hybrid hasn't tested. With the Fermi level at the valence-band top, Se on As's site and a distant vacancy of Se together cost 1.1 eV less, so there this vacancy may turn into such a pair.", "The charge 0 is stable by only 0.04 eV, which is within this method's error, so it may not be stable at all.", "The remaining notes are on the crystal's structure and ground state.", "At its size, the gap in r²SCAN is typically 20 to 40% too narrow, by our tests, and can be under half the real one."]}, "run_times": {"this_property": ["Our DFT code, r²SCAN single point (10 atoms, 49 k-points): 10 s on 4 vCPUs (AMD EPYC).", "Our DFT code, HSE06 single point with band energies (10 atoms, 100 k-points, bands at 1 k-point): 60 min on 16 vCPUs (AMD EPYC).", "Our DFT code, r²SCAN single point with band energies (10 atoms, 100 k-points, bands at 4 k-points): 12 s on 4 vCPUs (AMD EPYC).", "Our DFT code, r²SCAN DFPT Γ-point phonons, permittivity and Born charges with their ground state (10 atoms, 196 k-points, further k-points of its own for the field's response): 2.5 min on 16 vCPUs (AMD EPYC).", "pydefect, finite-size charge corrections, 38 runs: 2 to 4 s each on 4 vCPUs, summing to 88 s.", "Its runs, timed or not, include those on the perfect crystal, and the semilocal search for the defect's structures."]}}